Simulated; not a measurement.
{"formula": "Zr3OsCu", "space_group": "Cmcm", "property": "Mössbauer parameters", "of": {"nucleus": "189Os"}, "method": {"name": "r²SCAN", "program": "dft", "known_error": "These runs use's own PAW data, which differ from the ground state's."}, "notes": ["The parameters are for atoms at rest. Velocities are for the γ ray of 36.2 keV. The coupling is eQVzz, for the ground level's tabulated quadrupole moment Q of +860 mb (Stone, IAEA, INDC(NDS)-0833, 2021).", "The isomer shift is against a source of ¹⁸⁹Ir, from the density at the nucleus by a straight line that is fitted to the measured shifts of 5 sites. So few sites, none of them in an alloy, make the known error itself unsure, and three of them are complex ions, which we calculated in salts of our own choice. We haven't compared this nucleus's calculated couplings with measured ones.", "Spin–orbit coupling is left out, which can move the gradients at and beside Os. In our tests it moved some heavy elements' by next to nothing, and Bi's in Bi₂Se₃ by over half."], "structure": {"cell": {"a": 4.623, "b": 17.308, "c": 4.642}, "sites": [["Zr", "4c", 0, 0.061, 0.25], ["Zr", "4c", 0, 0.2501, 0.25], ["Zr", "4c", 0, 0.4382, 0.25], ["Os", "4c", 0, 0.8427, 0.25], ["Cu", "4c", 0, 0.6555, 0.25]], "relaxed_in": "r²SCAN", "starting_structure": "a calculated one from the Alexandria database"}, "values": {"sites": {"Os": {"isomer_shift_mm_per_s": -2.05, "quadrupole_coupling_mm_per_s": -3.89, "Vzz_1e21_V_per_m2": -5.47, "asymmetry": 0.7, "Vzz_axis": "along b"}}}, "ground_state": {"method": "r²SCAN", "program": "dft", "energy_above_hull_meV_per_atom": 14, "magnetic_order": "none"}, "notes_on_the_results": {"notes": ["By Löwdin's projections in the DFT code, Os's d orbitals hold 7.13 electrons, and dxy + dx²−y² − (dxz + dyz)/2 − dz² is +0.02, with z along the axis of Vzz. These counts move charge from anions to cations, so they compare only between sites with like neighbours, and to about 0.03 electron. A positive imbalance makes Vzz more positive, but uneven p orbitals, which aren't counted, often outweigh it."]}, "run_times": {"this_property": ["r²SCAN single point with electric field gradients (10 atoms, 2,160 k-points): 84 s on 4 vCPUs (Intel Xeon).", "r²SCAN single point with electric field gradients on a coarser k-mesh as a check (10 atoms, 1,080 k-points): 43 s on 4 vCPUs (Intel Xeon).", "r²SCAN single point (10 atoms, 540 k-points): 21 s on 4 vCPUs (AMD EPYC).", "Together these used 9.9 vCPU-minutes."]}}